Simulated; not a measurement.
{"formula": "La2MoO6", "space_group": "I4_1/acd", "property": "point defect", "of": {"defect": "interstitial La"}, "method": {"name": "DD-RSH-CAM supercell at one k-point, with the atoms held where r²SCAN left them after a search in PBEsol, and corrected for its size", "program": "VASP 6.6.1, with our DFT code for the band gap and the permittivities, and pydefect 0.10.1 for the correction", "known_error": "This sort of defect wasn't checked systematically, but donors' levels deeper than 0.1 eV were 0.4 eV from measured ones on average, and anion vacancies' 0.2 eV."}, "notes": ["Charges from +3 to −1 were calculated, in a supercell of 144 atoms whose images lie 11.6 Å apart. There, at one mean-value k-point, away from Γ, VASP relaxed 13 defect structures with PBEsol, and then, with r²SCAN, the best at each charge that the defect held. A relaxation stops, often at its first step in the second functional, once it is predicted to gain under 4 meV more in the first or 8 meV in the second, and that gain is counted. One that runs out of steps may have up to 50 meV left. The size correction (after Kumagai and Oba) uses a static permittivity of 13.6 to 15.5 by axis.", "VASP then ran DD-RSH-CAM on five of the defect's structures and on the perfect cell, with the atoms held. Those are the states that were stable in r²SCAN or might become so, with any other spin that lay lowest in PBEsol but that neither of the two could hold, and the hybrid hasn't tested any other charge. The valence-band top is the perfect cell's highest level, moved by r²SCAN's step from its k-point to the true top, and the gap of 5.1 eV is DD-RSH-CAM's by our DFT code. DD-RSH-CAM's share of exact exchange falls from 100% at short range to 24% at long range, which is the inverse of the crystal's electronic permittivity, and is half way between at 0.3 Å. Where a band edge is made of d levels whose shell isn't full, DD-RSH-CAM's gap can be far too wide: by 1 to 3 eV in the monoxides from MnO to NiO (Liu et al., 2020, J. Phys.: Condens. Matter 32, 015502). In our tests it is 0.7 eV too wide in TiO₂, whose shell is empty, and in LiCoO₂, whose cobalt has no moment, it is 6.5 eV where HSE06 gives 4.2.", "Where La has a partly filled d or f shell, its levels are less sure, since its structures and spins come from semilocal functionals, and a hybrid too can misplace such a shell.", "Each charge's spin was chosen at a k-point that splits degenerate levels, and in PBEsol unless another came close there, so a higher one may be the true one. Only its likeliest places were calculated, so a lower one may have been missed. Only the nearest neighbours are listed, so longer bonds may be left out.", "The remaining notes are on the crystal's structure and ground state.", "In a wide-gap oxide of Ti, V, Nb, Ta, Mo or W, the gap in r²SCAN is typically 0 to 15% below the measured edge of absorption, by our tests."], "caution": "Some of these results are doubtful; see the notes after them.", "structure": {"origin_choice": 2, "cell": {"a": 5.8, "c": 32.116}, "sites": [["La", "16d", 0, 0.25, 0.0385], ["Mo", "8a", 0, 0.25, 0.375], ["O", "16e", 0.2439, 0, 0.25], ["O", "32g", 0.1667, 0.0816, 0.8398]], "relaxed_in": "r²SCAN", "starting_structure": "a calculated one from the Materials Project"}, "values": {"host_band_gap_eV": 5.14, "stable_charges": [3, 0], "transition_levels": [{"charges": "+3/0", "above_valence_band_eV": 3.39, "below_conduction_band_eV": 1.75}]}, "ground_state": {"method": "r²SCAN", "program": "our DFT code", "energy_above_hull_meV_per_atom": 0, "magnetic_order": "none"}, "notes_on_the_results": {"notes": ["As the Fermi level rises through the gap, the defect's charge goes from +3 to 0. (+3/0) lies 3.39 eV above the valence-band top and 1.75 eV below the conduction-band bottom. It takes more than one electron at once (negative U), and there the charge +2 lies 0.13 eV higher and +1 lies 0.18 eV higher. No negative state was found to be stable in the gap.", "Counting from the valence-band top, the study from r²SCAN's energies, in HSE06's gap of 4.0 eV, has (+3/+2) at 2.53 eV; (+2/+1) at 2.77 eV; (+1/0) at 3.05 eV. That puts (+3/+2) 1.48 eV, (+2/+1) 1.23 eV and (+1/0) 0.95 eV below HSE06's conduction-band bottom.", "At a charge of +3, it has 8 O at 2.46 Å. At a charge of 0, with one unpaired electron and 85% of the atoms' spin on three Mo, it has 8 O at 2.45 to 2.49 Å.", "At a charge of +2, DD-RSH-CAM leaves a force of 2.9 eV/Å, net of any in the perfect cell, on an atom of a localised state that misses being stable by 0.13 eV, so that state might gain up to some tenths of an eV by relaxing.", "In r²SCAN another spin lay about as low at a charge of 0. The hybrid may not have been run with that spin, so such a charge may be more stable than it seems here."]}, "run_times": {"this_property": ["Our DFT code, r²SCAN DFPT permittivity and Born charges with their ground state (36 atoms, 25 k-points, further k-points of its own for the field's response): 27 s on 16 vCPUs (AMD EPYC).", "Our DFT code, RPA@r²SCAN dielectric matrix at one q-point with its ground state (36 atoms, 9 k-points, 2,254 empty bands, 100 eV screening cutoff): 6.6 min on 16 vCPUs (AMD EPYC).", "Our DFT code, DD-RSH-CAM single point (36 atoms, 25 k-points): 3.4 min on 16 vCPUs (AMD EPYC).", "Our DFT code, DD-RSH-CAM's screened stand-in single point with band energies (36 atoms, 25 k-points, bands at 3 k-points): 6.5 min on 16 vCPUs (AMD EPYC).", "Our DFT code, r²SCAN single point (36 atoms, 25 k-points): 23 s on 4 vCPUs (AMD EPYC).", "Our DFT code, HSE06 single point with band energies (36 atoms, 25 k-points, bands at 3 k-points): 5.9 min on 16 vCPUs (AMD EPYC).", "Our DFT code, r²SCAN single point with band energies (36 atoms, 49 k-points, bands at 4 k-points): 15 s on 16 vCPUs (AMD EPYC).", "Our DFT code, r²SCAN DFPT Γ-point phonons, permittivity and Born charges with their ground state (36 atoms, 25 k-points, further k-points of its own for the field's response): 2.3 min on 16 vCPUs (AMD EPYC).", "pydefect, finite-size charge corrections, 19 runs: 2 to 4 s each on 4 vCPUs, summing to 53 s.", "Its runs, timed or not, include those on the perfect crystal, and the semilocal search for the defect's structures."]}}